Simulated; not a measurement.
{"formula": "BaAg2GeSe2S2", "space_group": "C2", "property": "Pockels effect", "method": {"name": "r²SCAN perturbation theory for χ⁽²⁾, the Raman tensors and the Born charges, and r²SCAN+rVV10 finite displacements for the vibrations at Γ, in a clamped cell at 0 K and at low optical frequency", "program": "The DFT code, with our own scripts for combining those by Veithen, Gonze and Ghosez's formula", "known_error": "In our tests on three crystals whose gaps in r²SCAN are under 1.5 eV, CdSe's r was 0.9 times the measured one, GaAs's 1.4 times, and CuCl's had the wrong sign."}, "notes": ["r is in Voigt's notation, with x along a, y along b and z normal to both. Symmetry gives the entries that aren't listed, and all change sign in the inverted crystal.", "Each largest value is over all polarisations of the light and directions of the field. The field's sense, which isn't given, is the one that makes r positive, and its parts' signs follow that.", "A field E changes the refractive index n by −n³rE/2.", "The electrons' and the ions' parts are given for the six largest entries only.", "The remaining notes are on the crystal's structure and ground state.", "r²SCAN+rVV10 puts Cu's and Ag's filled d levels too high, so such a compound's gap is typically 0.6 to 1.1 eV too narrow, and can close."], "structure": {"cell": {"a": 10.651, "b": 7.109, "c": 6.9, "beta": 130.51}, "sites": [["Ag", "4c", 0.1905, 0, 0.1749], ["Ba", "2a", 0, 0.4958, 0], ["Ge", "2b", 0, 0.0167, 0.5], ["Se", "4c", 0.1592, 0.8143, 0.4641], ["S", "4c", 0.16, 0.1948, 0.8474]], "relaxed_in": "r²SCAN+rVV10", "starting_structure": "a calculated one from the Open Quantum Materials Database"}, "values": {"largest_r_pm_per_V": 4.53, "largest_n3r_pm_per_V": 75.4, "largest_n3r_over_the_permittivity_along_the_field_pm_per_V": 6.56, "of_the_largest_r": {"light_polarised": "at θ = 41° from z and φ = 78° from x", "field": "at θ = 38° from z and φ = 112° from x", "electrons_part_pm_per_V": 1.48, "ions_part_pm_per_V": 3.05, "clamped_permittivity_along_the_field": 11.8, "vibrations_that_give_most": [{"frequency_cm-1": 57, "part_pm_per_V": 1.44, "kinetic_energy": "77% on Ag"}, {"frequency_cm-1": 72, "part_pm_per_V": 0.9, "kinetic_energy": "50% on Ag, 24% on Se and 15% on Ba"}]}, "of_the_largest_n3r_over_the_permittivity": {"light_polarised": "at θ = 43° from z and φ = 84° from x", "field": "at θ = 24° from z and φ = 106° from x", "refractive_index": 2.558, "r_pm_per_V": 4.39, "electrons_part_pm_per_V": 1.49, "ions_part_pm_per_V": 2.9, "clamped_permittivity_along_the_field": 11.2, "vibrations_that_give_most": [{"frequency_cm-1": 57, "part_pm_per_V": 1.41, "kinetic_energy": "77% on Ag"}, {"frequency_cm-1": 72, "part_pm_per_V": 0.62, "kinetic_energy": "50% on Ag, 24% on Se and 15% on Ba"}]}, "r_pm_per_V": {"r12": 4.15, "r32": -3.62, "r43": -3.53, "r61": 3.03, "r22": -1.41, "r63": -0.96, "r41": 0.52, "r52": 0.05}, "electrons_parts_pm_per_V": {"r12": 1.25, "r32": -1.36, "r43": -1.35, "r61": 1.2, "r22": 0.29, "r63": -0.11}, "ions_parts_pm_per_V": {"r12": 2.9, "r32": -2.26, "r43": -2.18, "r61": 1.84, "r22": -1.7, "r63": -0.86}, "refractive_indices_for_light_polarised": {"at θ = 50° from z and φ = 0° from x": 2.434, "along b": 2.583, "along c": 2.658}}, "ground_state": {"method": "r²SCAN+rVV10", "program": "dft", "energy_above_hull_meV_per_atom": 4, "magnetic_order": "none"}, "notes_on_the_results": {"notes": ["The electrons' response keeps r²SCAN's own gap, which is about 0.8 eV on its k-mesh, though a mesh can miss the band edges. The cell is clamped, as above its acoustic resonances, so the part that a piezoelectric strain adds is left out.", "The product n³r is largest for about the same light and field as r."]}, "run_times": {"this_property": ["r²SCAN DFPT Raman tensors and χ⁽²⁾ with their ground state (8 atoms, 4×4×4 k-mesh, 648-point k-mesh for the density and further k-points of its own for the field's response): 13 min on 16 vCPUs (AMD EPYC).", "r²SCAN+rVV10 finite-difference Γ-point phonons with their ground state (8 atoms, 192 k-points): 2.6 min on 16 vCPUs (AMD EPYC).", "r²SCAN DFPT permittivity and Born charges with their ground state (8 atoms, 192 k-points, further k-points of its own for the field's response): 59 s on 16 vCPUs (AMD EPYC).", "Together these used 4.5 vCPU-hours."]}}